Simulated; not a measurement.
{"formula": "CsK2TcBr8", "space_group": "P2/m", "property": "orbital make-up of the electronic states", "method": {"name": "r²SCAN+rVV10, with Löwdin's projections of the states", "program": "our DFT code", "known_error": "In our tests on 61 crystals, our DFT code and VASP agreed within 0.05 eV on a centre and 1 point on a share nine times in ten, but another choice of orbitals often changes a share by 10 to 60% of itself, and typically moves a centre by 0.1 eV, or by 0.3 for an early metal's d and 0.7 for a metal's p."}, "notes": ["Our DFT code projects the states on free atoms' orbitals, made orthogonal by Löwdin's method, and our own script averages over energy, so counts and shares are approximate.", "The remaining notes are on the crystal's structure and ground state.", "Without a U, the gap in r²SCAN+rVV10 of a compound with moments on an open d shell can be several times too narrow.", "r²SCAN+rVV10 can choose the wrong magnetic order, or give one to a crystal that really has none."], "structure": {"cell": {"a": 5.999, "b": 7.109, "c": 9.4, "beta": 107.95}, "sites": [["Cs", "1a", 0, 0, 0], ["K", "2n", 0.3358, 0.5, 0.684], ["Tc", "1c", 0, 0, 0.5], ["Br", "2m", 0.3543, 0, 0.7313], ["Br", "2n", 0.2477, 0.5, 0.0039], ["Br", "4o", 0.1729, 0.2493, 0.3755]], "relaxed_in": "r²SCAN+rVV10", "starting_structure": "a calculated one from the Alexandria database"}, "values": {"filled_shells": null, "shares_of_the_band_edges_percent": null}, "ground_state": {"method": "r²SCAN+rVV10", "program": "our DFT code", "energy_above_hull_meV_per_atom": 44, "magnetic_order": "antiferromagnetic"}, "notes_on_the_results": {"notes": ["A run for this analysis departs from the ground state's: the bands overlap by at least 0.00 eV where they had a gap of 0.21, though this report still divides filled states from empty ones at the valence-band top. So one of the two isn't converged, or they are in different states. For that reason its figures, which follow, don't count as the crystal's values. Filled states per atom, of the shells that this analysis covers, with their centre, and in brackets their mean energies around the 10% and the 90% mark: Cs 5p, 6.0 electrons at −7.67 eV (−7.72 to −7.61); K 3p, 6.0 electrons at −13.04 eV (−13.08 to −12.95); Tc 4d, 5.3 electrons at −3.64 eV (−4.72 to −1.19); Br 4p, 5.4 electrons at −2.51 eV (−4.39 to −1.28). Energies are from the valence-band top, and states are counted down to −12 eV, or −17 for Cs 5p, K 3p and Br 4p. A shell may have gaps between its marks, and a little weight in a distant band can pull either one far out.", "A run for this analysis departs from the ground state's: the bands overlap by at least 0.00 eV where they had a gap of 0.21, though this report still divides filled states from empty ones at the valence-band top. So one of the two isn't converged, or they are in different states. For that reason its figures, which follow, don't count as the crystal's values. States within 0.3 eV of the valence-band top: 97% Br 4p and 3% in other orbitals. The band is so light there that few of the mesh's points lie near its edge, so these shares may be off by 10 points. The highest filled state itself is 97% Br 4p and 3% in other orbitals. States within 0.3 eV of the conduction-band bottom: 97% Br 4p and 3% in other orbitals. The band is so light there that few of the mesh's points lie near its edge, so these shares may be off by 10 points. The lowest empty state itself is 97% Br 4p and 3% in other orbitals. The analysis covers only Tc 4d and Br 4p, so any other shell, such as the s of Cs, K and Tc, counts among the other orbitals, however large its part."]}, "run_times": {"this_property": ["Our DFT code, r²SCAN+rVV10 single point with density of states, 2 runs (24 atoms, 280-point k-mesh for the density of states, spin-polarised): 96 s (120 k-points) and 6.6 min (48 k-points) on 16 vCPUs."]}}